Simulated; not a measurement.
{"material": "amorphous Si₆₅Al₁₃Y₁₃B₉ oxide", "family": "silicate glasses and oxynitrides", "design": {"base": "Si", "second": "B", "second_percent": 9, "third": "Al", "third_percent": 13, "fourth": "Y", "fourth_percent": 13, "nitrogen": 0}, "nominal_atomic_percent": {"Al": 4.6, "B": 3.19, "O": 64.6, "Si": 23.01, "Y": 4.6}, "method": "One cell of this glass, which learned potentials quenched from the melt and DFT then relaxed. One cell's values scatter about the glass's. Springs kept the hot anions from pairing. So fast a quench leaves more disorder than a real glass has, and the composition may really crystallise or unmix. VASP then calculated the cells in r²SCAN+rVV10 at one k-point, without spin. A cell counts as relaxed if no force is over 0.15 eV/Å. A learned potential proposes how the ions follow a strain or a field, and directions in which it slides are pinned. That can leave one cell's modulus a fifth too high. The moduli are Voigt's averages, an upper bound. Neighbours are counted within 1.32 times the cation's usual distance to its three nearest anions, and their means are over the cations. The mean bond length averages each kind of bond's median. The formation energy is from the elements' crystals and molecules, whose runs had their own cutoff and k-meshes, with no correction. The electrons' responses are plain r²SCAN's. The spectrum is of independent electrons on a finer mesh, with the empty bands raised by HSE06's shift. Tauc's line is fitted where α is 30,000 to 200,000 per cm, and no gap is given where it ends well below the cells' lowest transitions. The index is at 633 nm, from ε∞ in a finite field, with that spectrum's dispersion.", "check_against_measurements": {"summary": "Against measurements on dense films and bulk glasses of oxides and oxynitrides, this method's mean error, and its root-mean-square error in a change, were: density 1% low and 5% (45 cases); Young's modulus 18% low and 21% (29 cases); index 1% high and 3% (34 cases); dielectric constant κ 3% low and 37% (76 cases); Tauc gap 13% low and 23% (31 cases, and 1 with no value). Over amorphous materials of all sorts, they were 1% high and 2% for 50 bond lengths, and 1% high and 13% for 53 coordination numbers. No formation energy or thermal conductivity was compared.", "properties": {"density": {"bar": "met", "least_change_taken_as_resolved": "12%"}, "Young's modulus": {"bar": "missed, with an error in a change of 21% (23% among films), against a bar of 11% and 64% for predicting no change", "least_change_taken_as_resolved": "26%"}, "refractive index": {"bar": "missed, with an error in a change of 4.1% among films, against a bar of 3.5% and 19% for predicting no change", "least_change_taken_as_resolved": "7%"}, "dielectric constant κ": {"bar": "missed, with an error in a change of 37% (45% among films), against a bar of 15% and 90% for predicting no change", "least_change_taken_as_resolved": "57%"}, "Tauc gap": {"bar": "missed, with an error in a change of 23%, against a bar of 9% and 39% for predicting no change", "least_change_taken_as_resolved": "26%"}, "mean bond length": {"bar": "missed, with an error in a change of 2.7% among films, against a bar of 2% and 22% for predicting no change", "least_change_taken_as_resolved": "4%"}, "mean coordination number": {"bar": "missed, with an error in a change of 13% (15% among films), against a bar of 10% and 69% for predicting no change", "least_change_taken_as_resolved": "17%"}}}, "atoms_in_the_cell": {"Al": 4, "B": 3, "O": 64, "Si": 23, "Y": 5}, "density_g_per_cm3": 2.67, "youngs_modulus_gpa": 58.79, "mean_coordination": 4.229, "mean_bond_length_angstrom": 1.768, "formation_energy_ev_per_atom": -3.078, "static_dielectric_constant": 5.586, "refractive_index": 1.547, "tauc_gap_ev": 7.007, "bulk_modulus_gpa": 45.884, "shear_modulus_gpa": 22.849, "electronic_dielectric_constant": 2.362, "hse06_gap_between_levels_at_gamma_ev": 6.338, "failures": [], "structure_from_the_learned_potential": {"cubic_cell_side_angstrom": 11.218, "positions_angstrom": {"Al": [[2.513, 3.977, 2.453], [7.812, 8.472, 5.433], [4.114, 0.196, 1.937], [10.572, 3.723, 5.052]], "B": [[8.594, 9.343, 2.912], [3.417, 0.216, 4.888], [0.746, 5.523, 3.641]], "O": [[6.205, 4.493, 6.36], [6.923, 4.984, 3.976], [9.348, 8.638, 10.538], [8.174, 10.577, 3.053], [7.154, 6.841, 5.923], [7.01, 8.502, 9.067], [6.657, 2.114, 7.113], [7.532, 1.937, 9.587], [4.679, 9.402, 8.11], [0.385, 4.182, 6.445], [0.218, 2.257, 4.678], [2.067, 7.38, 0.706], [6.638, 9.71, 5.364], [9.385, 8.947, 1.822], [4.95, 1.724, 9.008], [8.003, 3.007, 2.542], [2.134, 2.3, 2.768], [10.676, 5.124, 3.958], [2.12, 8.874, 9.804], [2.421, 5.758, 6.461], [9.376, 6.8, 8.066], [3.834, 3.016, 10.929], [0.314, 9.75, 0.794], [3.369, 8.254, 6.138], [6.333, 3.662, 0.616], [1.574, 4.772, 1.195], [5.666, 10.307, 10.44], [0.02, 8.659, 8.164], [5.778, 5.28, 9.519], [8.912, 3.476, 0.05], [6.477, 2.442, 4.613], [0.05, 6.863, 6.272], [2.388, 2.007, 8.663], [0.616, 1.092, 0.326], [0.723, 5.649, 8.595], [4.687, 6.223, 5.009], [0.662, 0.19, 2.872], [0.365, 10.932, 9.318], [10.796, 6.427, 0.623], [2.144, 10.114, 7.557], [6.956, 8.436, 0.5], [8.853, 4.147, 8.778], [8.862, 3.489, 5.065], [5.369, 10.125, 1.875], [2.19, 0.845, 5.032], [1.838, 4.799, 3.89], [4.192, 4.049, 2.097], [10.192, 1.978, 9.561], [4.651, 6.436, 7.579], [4.327, 8.349, 0.124], [8.379, 8.233, 3.732], [8.209, 5.417, 1.63], [0.735, 6.682, 2.847], [9.309, 8.716, 6.276], [3.327, 6.486, 9.809], [8.082, 6.433, 10.235], [2.678, 10.871, 1.202], [6.722, 11.057, 8.24], [4.012, 10.845, 5.971], [4.082, 0.192, 3.721], [5.044, 1.578, 1.557], [3.647, 4.131, 8.536], [9.569, 11.125, 11.093], [4.201, 2.71, 5.996]], "Si": [[3.672, 2.68, 9.361], [4.337, 5.564, 8.956], [8.828, 2.863, 9.754], [6.214, 5.716, 5.229], [7.811, 3.943, 1.183], [5.565, 9.301, 0.504], [1.067, 6.277, 1.248], [5.764, 2.917, 6.055], [4.863, 3.084, 1.008], [2.971, 7.8, 10.676], [6.444, 1.403, 8.54], [9.946, 9.65, 0.446], [10.812, 0.708, 10.342], [6.006, 9.804, 8.935], [1.114, 11.098, 1.313], [1.236, 1.431, 3.75], [7.842, 7.985, 10.42], [10.26, 7.815, 7.174], [3.568, 9.639, 6.966], [0.868, 5.664, 7.015], [7.645, 3.492, 4.031], [3.734, 6.685, 6.262], [1.15, 9.638, 8.748]], "Y": [[2.179, 2.69, 6.674], [6.383, 11.176, 3.993], [7.346, 5.788, 8.184], [9.548, 6.66, 2.543], [10.186, 5.707, 9.834]]}}, "structure_relaxed_by_dft": {"cubic_cell_side_angstrom": 11.193, "positions_angstrom": {"Al": [[2.52, 3.952, 2.458], [7.785, 8.448, 5.423], [4.117, 0.205, 1.934], [10.526, 3.708, 5.054]], "B": [[8.583, 9.329, 2.913], [3.412, 0.243, 4.883], [0.761, 5.498, 3.651]], "O": [[6.166, 4.484, 6.329], [6.883, 4.974, 3.946], [9.339, 8.602, 10.51], [8.164, 10.565, 3.056], [7.133, 6.822, 5.9], [6.992, 8.475, 9.051], [6.642, 2.114, 7.095], [7.514, 1.932, 9.574], [4.666, 9.381, 8.1], [0.363, 4.175, 6.441], [0.183, 2.249, 4.65], [2.084, 7.366, 0.718], [6.601, 9.676, 5.361], [9.38, 8.932, 1.825], [4.931, 1.709, 8.991], [7.992, 3.004, 2.522], [2.122, 2.281, 2.758], [10.658, 5.106, 3.961], [2.122, 8.841, 9.777], [2.403, 5.751, 6.451], [9.344, 6.783, 8.047], [3.825, 3.031, 10.902], [0.329, 9.719, 0.776], [3.354, 8.25, 6.119], [6.33, 3.676, 0.599], [1.582, 4.758, 1.21], [5.672, 10.294, 10.425], [0.02, 8.641, 8.148], [5.77, 5.23, 9.475], [8.909, 3.491, 0.036], [6.451, 2.436, 4.589], [0.036, 6.855, 6.253], [2.362, 1.993, 8.648], [0.612, 1.094, 0.339], [0.709, 5.652, 8.587], [4.656, 6.22, 4.98], [0.659, 0.166, 2.868], [0.37, 10.905, 9.31], [10.781, 6.424, 0.634], [2.141, 10.107, 7.541], [6.957, 8.418, 0.508], [8.832, 4.136, 8.733], [8.815, 3.493, 5.062], [5.359, 10.096, 1.883], [2.175, 0.852, 5.027], [1.853, 4.771, 3.9], [4.2, 4.03, 2.11], [10.174, 1.975, 9.537], [4.639, 6.423, 7.554], [4.342, 8.322, 0.106], [8.36, 8.213, 3.727], [8.207, 5.423, 1.629], [0.753, 6.662, 2.857], [9.27, 8.714, 6.27], [3.323, 6.454, 9.79], [8.052, 6.396, 10.215], [2.689, 10.843, 1.191], [6.717, 11.03, 8.217], [4.015, 10.843, 5.961], [4.077, 0.228, 3.712], [5.054, 1.571, 1.522], [3.624, 4.109, 8.497], [9.545, 11.096, 11.075], [4.182, 2.674, 5.978]], "Si": [[3.652, 2.666, 9.342], [4.327, 5.537, 8.924], [8.81, 2.861, 9.72], [6.181, 5.709, 5.201], [7.806, 3.952, 1.17], [5.566, 9.281, 0.511], [1.079, 6.266, 1.257], [5.742, 2.906, 6.034], [4.865, 3.086, 0.997], [2.978, 7.776, 10.65], [6.428, 1.398, 8.522], [9.934, 9.618, 0.442], [10.79, 0.71, 10.325], [5.996, 9.783, 8.917], [1.123, 11.066, 1.31], [1.217, 1.421, 3.744], [7.829, 7.951, 10.398], [10.225, 7.808, 7.162], [3.564, 9.634, 6.949], [0.85, 5.659, 7.005], [7.615, 3.489, 4.008], [3.714, 6.681, 6.242], [1.152, 9.617, 8.73]], "Y": [[2.167, 2.699, 6.669], [6.373, 11.149, 3.996], [7.332, 5.768, 8.145], [9.544, 6.651, 2.56], [10.152, 5.692, 9.832]]}}, "run_times": ["melt and quench on the learned potential PET-MAD-S 1.6 (with VASP's single points, to correct its pressure), 6 runs (96 to 104 atoms): 5,121 to 7,054 s each on 4 vCPUs (AMD EPYC).", "r²SCAN+rVV10 relaxation in VASP, 6 runs (96 to 104 atoms): 228 to 559 s each on 16 vCPUs (AMD EPYC, Intel Xeon).", "r²SCAN response to a field in VASP, 4 runs (96 to 99 atoms): 1,612 to 2,522 s each on 16 vCPUs (AMD EPYC).", "r²SCAN response to a field in VASP (again, by damped steps, as the Born charges had missed their sum rule), 2 runs (99 atoms): 999 to 2,703 s each on 16 vCPUs (AMD EPYC, Intel Xeon).", "r²SCAN+rVV10 force constants in VASP, 4 runs (96 to 99 atoms): 440 to 661 s each on 16 vCPUs (AMD EPYC, Intel Xeon).", "r²SCAN+rVV10 elastic constants in VASP, 6 runs (96 to 104 atoms): 735 to 1,095 s each on 16 vCPUs (AMD EPYC, Intel Xeon).", "HSE06 levels in VASP, 4 runs (96 to 99 atoms): 130 to 256 s each on 16 vCPUs (AMD EPYC, Intel Xeon).", "r²SCAN optical spectrum in VASP, 4 runs (96 to 99 atoms): 366 to 680 s each on 16 vCPUs (AMD EPYC, Intel Xeon)."]}